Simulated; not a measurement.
{"formula": "Ca3Ga2Sb4", "space_group": "Pnnm", "property": "electric field gradients and quadrupole couplings", "method": {"name": "r²SCAN+rVV10", "program": "dft", "known_error": "In our tests on 74 crystals, 83 quadrupole couplings of various elements lay typically 10% from the measured ones, and within 25% four times in five, though small ones can be far off."}, "notes": ["The gradients are for atoms at rest. Vzz is the tensor's principal value of largest size. A coupling is the size of eQVzz/h, for the isotope's tabulated quadrupole moment Q (Stone, IAEA, INDC(NDS)-0833, 2021). A site's number counts its element's sites in the structure's order.", "Spin–orbit coupling is left out, which can move the gradients at and beside Sb. In our tests it moved some heavy elements' by next to nothing, and Bi's in Bi₂Se₃ by over half."], "caution": "Some of these results are doubtful; see the notes after them.", "structure": {"cell": {"a": 6.851, "b": 16.795, "c": 4.486}, "sites": [["Ca", "2a", 0, 0, 0], ["Ca", "4g", 0.2765, 0.1945, 0], ["Ga", "4g", 0.1425, 0.4107, 0], ["Sb", "4g", 0.2308, 0.8306, 0], ["Sb", "4g", 0.2409, 0.5663, 0]], "relaxed_in": "r²SCAN+rVV10", "starting_structure": "a calculated one from the Alexandria database"}, "values": {"sites": {"Ca1": {"Vzz_1e21_V_per_m2": 1.73, "asymmetry": 0.94, "isotope": "43Ca", "quadrupole_coupling_size_MHz": 1.71, "highest_NQR_line_MHz": 0.332}, "Ca2": {"Vzz_1e21_V_per_m2": 1.25, "asymmetry": 0.24, "isotope": "43Ca", "quadrupole_coupling_size_MHz": 1.23, "highest_NQR_line_MHz": 0.263}, "Ga": {"Vzz_1e21_V_per_m2": -2.13, "asymmetry": 0.88, "isotope": "69Ga", "quadrupole_coupling_size_MHz": 8.79, "highest_NQR_line_MHz": 4.93}, "Sb1": {"Vzz_1e21_V_per_m2": -21.2, "asymmetry": 0.85, "Vzz_axis": "at 88° to its shortest bond (to Ga)", "isotope": "121Sb", "quadrupole_coupling_size_MHz": 278, "highest_NQR_line_MHz": 75.2}, "Sb2": {"Vzz_1e21_V_per_m2": -27.9, "asymmetry": 0.52, "Vzz_axis": "along c", "isotope": "121Sb", "quadrupole_coupling_size_MHz": 366, "highest_NQR_line_MHz": 105}}}, "ground_state": {"method": "r²SCAN+rVV10", "program": "dft", "energy_above_hull_meV_per_atom": 30, "magnetic_order": "none"}, "notes_on_the_results": {"notes": ["By Löwdin's projections, Sb1's p orbital along the axis of Vzz holds 1.49 electrons, and the two across it 1.20 each on average; Sb2's p orbital along the axis of Vzz holds 1.49 electrons, and the two across it 1.17 each on average. These counts move charge from anions to cations, so they compare only between sites with like neighbours, and to about 0.03 electron. In our tests such counts followed large changes of a gradient, but not always those of about 10%.", "At Ca1, Ca2 and Ga, a coarser mesh of k-points may change the gradient by up to a quarter, or by 0.04 × 10²¹ V/m² where it is small.", "Where the asymmetry is near 1, Vzz's sign and axis say little.", "The remaining notes are on the crystal's structure and ground state.", "The ground state's bands, in r²SCAN+rVV10, touch or overlap only slightly, and that functional can close a real gap."]}, "run_times": {"this_property": ["r²SCAN+rVV10 single point with electric field gradients, 2 runs (18 atoms): 12 s (216 k-points) and 53 s (378 k-points) on 16 vCPUs.", "r²SCAN+rVV10 single point (18 atoms, 216 k-points): 50 s on 16 vCPUs (Intel Xeon).", "Together these used 31 vCPU-minutes."]}}